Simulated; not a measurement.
{"formula": "CuCrO2", "space_group": "R-3m", "property": "the elastic constants, and the bulk, shear and Young's moduli", "method": {"name": "small strains, starting from the crystal as relaxed in revPBE", "program": "our DFT code", "run_in": "revPBE", "as_run": ["Our DFT code strained the relaxed crystal, in revPBE."], "by_quantity": ["bulk modulus: revPBE, Hill's mean"], "in_general": "The cell is strained slightly along each independent direction, its atoms are relaxed, and the elastic constants are read from the stresses, in the ground state's own method and magnetic order. The moduli are Hill's means for a dense polycrystal at 0 K. They say how a perfect crystal gives at first, and nothing of when it yields or breaks. Our DFT code, VASP or ABINIT gives the forces and stresses, and our own scripts fit the constants to them. Outside our DFT code they also relax the atoms, and they correct VASP's stress for its cutoff."}, "notes": ["Our DFT code strained the relaxed crystal, in revPBE."], "structure": {"cell": {"a": 3.004, "c": 17.39}, "sites": [["Cu", "3a", 0, 0, 0], ["Cr", "3b", 0, 0, 0.5], ["O", "6c", 0, 0, 0.1077]], "relaxed_in": "revPBE", "starting_structure": "a measured one from the Crystallography Open Database"}, "values": {"bulk_modulus_in_GPa": 142, "shear_modulus_in_GPa": 52, "Young's_modulus_in_GPa": 139}, "notes_on_the_results": {"notes": ["Elastic constants in GPa (atoms relaxed under strains of about 1%, x along a and y in the plane of a and b, averaged over magnetic domains): C₁₁ = 190, C₁₂ = 65.5, C₁₃ = 121, C₃₃ = 410, C₄₄ = 31.9, C₁₄ = −4.0.", "A polycrystal, by Hill's mean: bulk modulus 142 GPa, shear modulus 51.9 GPa, Young's modulus 139 GPa, Poisson's ratio 0.34."]}, "run_times": {"this_calculation": ["Our DFT code, revPBE relaxation in a fixed cell for the elastic constants, 9 runs (16 atoms, 120 k-points, spin-polarised): from 12 s (1 step) to 57 s (4 steps) on 16 vCPUs, summing to 4.6 min."]}}